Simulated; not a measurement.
{"formula": "Cs2Na2TiTe4", "space_group": "C222", "property": "refractive index and optical absorption", "method": {"name": "r²SCAN+rVV10 by independent particles, moved to HSE06's gap, without excitons, local fields, phonons or spin–orbit coupling", "program": "dft", "known_error": "In our tests on 54 crystals with direct gaps over 1.2 eV, it missed the refractive index measured below the gap by 3% on average, while Abbe numbers were about a quarter too high, and absorption near the edge was often only half the measured."}, "notes": ["If p, d or f levels of Te form a band edge, spin–orbit coupling mixes them, which can brighten a weak or forbidden transition, though not one that parity forbids, and can shrink the spread between polarisations.", "The onsets share the error of HSE06's gap. In our tests on 150 semiconductors to which it gave 1 to 4 eV, HSE06 missed the measured gap by 0.3 eV on average, and was up to about 1 eV too narrow in ionic ones.", "Coordinates of k are in the reciprocal axes of the conventional cell.", "The remaining notes are on the crystal's structure and ground state.", "The gap in r²SCAN+rVV10 is typically 20 to 30% too narrow, by our tests."], "values": {"refractive_index_at_long_wavelengths": 2.2, "electronic_permittivity": 4.83, "refractive_index_at_589_nm": 2.53, "refractive_index_at_589_nm_by_polarisation": {"along a": 2.59, "along b": 2.58, "along c": 2.42}, "birefringence_at_long_wavelengths": 0.099, "birefringence_at_589_nm": 0.166, "abbe_number": null, "onset_of_direct_absorption_at_1_per_μm_eV": 2.29, "onset_above_band_gap_eV": 0.22, "onset_of_direct_absorption_at_10_per_μm_eV": 2.66, "direct_absorption_at_589_nm_per_μm": 0, "efficiency_of_an_ideal_solar_cell_0.5_μm_thick_by_direct_absorption_percent": 16.1}, "structure": {"cell": {"a": 7.166, "b": 14.748, "c": 7.039}, "sites": [["Cs", "4k", 0.25, 0.25, 0.2695], ["Na", "2a", 0, 0, 0], ["Na", "2c", 0.5, 0, 0.5], ["Ti", "2b", 0, 0.5, 0], ["Te", "8l", 0.209, 0.3921, 0.7916]], "relaxed_in": "r²SCAN+rVV10", "starting_structure": "a calculated one, made by putting other elements into a structure from the Materials Project or the Crystallography Open Database and relaxing it with the learned potential PET-OMat"}, "ground_state": {"method": "r²SCAN+rVV10", "program": "dft", "energy_above_hull_meV_per_atom": 13, "magnetic_order": "none"}, "notes_on_the_results": {"notes": ["Every transition is moved up by 0.60 eV, which makes the least direct gap 2.12 eV, as in HSE06. The band gap in HSE06 is 2.07 eV, and without phonons nothing is absorbed between the two.", "The transition across r²SCAN+rVV10's least direct gap, at the zone-boundary point k = (0, 0, 0.5), is weak: its Kane energy 2|p|²/m is 0.12 eV, as a mean over polarisations (0.35 along a, 0.00 along b and 0.00 along c). The first transition at that point whose mean Kane energy is 1 eV or more lies 2.66 eV higher.", "Some polarisation reaches 1 per μm at 2.18 eV, and at 2.46 eV all of them do, a spread of 0.29 eV. By axis, it is first reached at 2.18 eV along a, 2.46 eV along b and 2.43 eV along c.", "Up to 9 eV, the mean ε₂, smoothed by 0.1 eV, has 5 peaks, of which the lowest in energy and the most prominent are 6.1 at 3.1 eV, 5.2 at 3.6 eV, 6.1 at 5.4 eV and 5.3 at 6.5 eV.", "The mean index rises by 0.3347 from 656 to 486 nm, for an Abbe number of 4.6, which doesn't count, since the crystal absorbs at or near those wavelengths.", "Sunlight (AM1.5G) offers 13.1 mA/cm² above the band gap of 2.07 eV, of which a film 500 nm thick on a mirror, with no reflection at its front, absorbs 9.9 by direct transitions. With only the radiative loss of a perfect absorber with that gap, a film's efficiency would be 16.1%."]}, "run_times": {"this_property": ["HSE06 single point with band energies (9 atoms, 36 k-points, bands at 3 k-points): 34 s on 16 vCPUs (Intel Xeon).", "r²SCAN+rVV10 single point with independent-particle optics (9 atoms, 48 k-points, 123 bands, k·p interpolation between the k-points): 2.0 min on 4 vCPUs (Intel Xeon).", "r²SCAN+rVV10 single point with independent-particle optics (9 atoms, 48 k-points, 1 k-point for the optics, 26 empty bands): 76 s on 4 vCPUs (Intel Xeon).", "Together these used 22 vCPU-minutes."]}}